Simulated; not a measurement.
{"formula": "AgMnVO4", "space_group": "Pnma", "property": "lattice thermal conductivity", "of": {"temperature_K": 600}, "method": {"name": "the phonons' Boltzmann equation with three-phonon, four-phonon and isotope scattering but none by spins, and wave-like tunnelling between branches, on forces from r²SCAN+U", "program": "The DFT code, phono3py 4.13 and FourPhonon 1.3, with our own scripts for the force constants", "known_error": "In our tests near 300 K, some in PBEsol, crystals that were too anharmonic for this method or had imaginary modes came out at 0.3 to 4 times the measured value."}, "notes": ["The crystal is taken as perfectly ordered, and any mixing of its elements on one kind of site, as in a solid solution, would usually lower the conductivity, and greatly if their masses differ widely.", "An element's sites are numbered in the order in which the structure lists them.", "Wavevectors q are in the reciprocal axes of the conventional cell.", "The remaining notes are on the crystal's structure and ground state.", "In our tests on oxides, the gap in r²SCAN with a U missed measured ones by 0.5 eV on average, and was about as often too wide as too narrow.", "r²SCAN+U can choose the wrong magnetic order, or give one to a crystal that really has none."], "caution": "Some of these results are doubtful; see the notes after them.", "values": {"conductivity_W_per_m_K": null}, "structure": {"cell": {"a": 9.572, "b": 6.827, "c": 5.363}, "sites": [["Ag", "4c", 0.15, 0.25, 0.4983], ["Mn", "4a", 0, 0, 0], ["V", "4c", 0.3219, 0.25, 0.0198], ["O", "4c", 0.1383, 0.25, 0.0575], ["O", "4c", 0.3814, 0.25, 0.713], ["O", "8d", 0.1153, 0.552, 0.6757]], "relaxed_in": "r²SCAN+U (U = 1.7 eV on Mn and 1 eV on V)", "starting_structure": "a calculated one from the Materials Project"}, "ground_state": {"method": "r²SCAN+U", "program": "dft", "energy_above_hull_meV_per_atom": 11, "magnetic_order": "antiferromagnetic"}, "notes_on_the_results": {"notes": ["The conductivity isn't settled, since at 600 K the calculated widths of its phonons are on average 26.7% of their frequencies, counting none as over 100%, and we trust this perturbation theory only up to 8%. Without four-phonon scattering, whose calculated rates are unsure once they are so high, the mean width would be 15.5%. The fitted force constants give no imaginary phonon.", "The solution itself came to 0.85 W/(m K), as a mean over directions. That and the figures below may be far off, and count as no values. In our tests, crystals that were too anharmonic mostly came out at 0.4 to 0.9 times their measured conductivities, but CuI at 4 times. The force constants were fitted to the forces in 26 randomly displaced supercells, with Born charges found by perturbation theory with PBEsol+U, on the crystal as relaxed in that, with a U of 3.9 eV on Mn and 2.4 eV on V.", "By direction, the solution came to 0.86 W/(m K) along a, 0.87 along b and 0.82 along c.", "The forces are those of the antiferromagnetic state that was calculated, at 0 K. Its spins then have less symmetry than the crystal, so the fit averages the force constants over their domains, and misses the harmonic forces by 0.2%. Heat that the spins carry is left out, and so is their scattering of phonons. That scattering would lower the lattice's part, above all where the spins are disordered. In our test at 300 K, MnF₂, MnO and MnTe, and NiO and Fe₂O₃ with a U, came out at 0.7 to 1.4 times their measured conductivities, but Cr₂O₃ at 3.4 times.", "The heat capacity is 3.08 MJ/(m³ K). In displacements as large as classical thermal motion's, the cubic forces are 24% of the harmonic ones. The strongest bonds set that figure, which says little of a loosely held atom. Over all the modes, most of which carry little heat, the phonons' widths are on average 26.7% of their frequencies, and would be 15.5% without four-phonon scattering. Four-phonon collisions make 32% of the scattering of those that carry the heat.", "Half of the heat is carried by phonons below 67 cm⁻¹, and nine tenths below 749, in a spectrum that reaches 882 and whose widest gap runs from 436 to 683. Half is carried by free paths of over 0.59 nm, in modes that hold 2.0% of the heat capacity. Half is carried by phonons that are faster than 1.9 km/s, and half by those that live longer than 0.42 ps. These medians follow whichever modes still carry the heat, so more scattering can raise them.", "By frequency, in steps of 100 cm⁻¹ from zero, the shares of the heat are 56, 13, 8, 6, 1, 0, 1 and 10%, with 5% above 800. By branch, counted from the lowest at each wavevector, the first 6 carry 8, 17, 15, 4, 1 and 3%, and the other 78 together 52%.", "These are the 8 modes with the largest shares of the heat on this mesh of 175 wavevectors, each with its number of equivalent wavevectors, its frequency, speed and lifetime, and their joint share: branch 3 at q = (1/5, 0, 0), ×2, 36 cm⁻¹, 4.6 km/s, 6.9 ps, 11.3%; branch 2 at q = (0, 1/5, 1/7), ×4, 35 cm⁻¹, 2.4 km/s, 4.2 ps, 4.5%; branch 4 at q = (0, 0, 1/7), ×2, 48 cm⁻¹, 4.9 km/s, 1.5 ps, 3.9%; branch 2 at q = (1/5, 0, 0), ×2, 18 cm⁻¹, 2.5 km/s, 5.2 ps, 2.6%; branch 2 at q = (1/5, 1/5, 1/7), ×8, 39 cm⁻¹, 2.3 km/s, 1.2 ps, 2.0%; branch 2 at q = (1/5, 1/5, 0), ×4, 31 cm⁻¹, 2.3 km/s, 1.8 ps, 1.9%; branch 6 at q = (1/5, 0, 1/7), ×4, 56 cm⁻¹, 2.7 km/s, 1.4 ps, 1.7%; branch 2 at q = (0, 0, 1/7), ×2, 24 cm⁻¹, 2.6 km/s, 2.3 ps, 1.6%. The modes nearest Γ also stand for the longer waves that the mesh misses, so their shares, and those of the lowest frequencies, depend on the mesh. The four-phonon rates are sampled at random, so the lifetime and share of a mode that is scattered mostly that way can be far off.", "It would be 17% higher without four-phonon scattering, the same with one isotope of each element, and the same by relaxation times, which treat every collision as resisting the flow. Tunnelling between modes gives 72% of it, or 0.62 W/(m K), which is left out of the shares of the heat above. Our own correction for the longest sound waves, which phono3py's mesh samples poorly, gives 3% of the conductivity. In grains of 100 nm, whose walls scatter every phonon, it is 0.84 W/(m K), or 99% as much. That includes 0.62 W/(m K) of tunnelling, which was calculated again with the walls' scattering added to the modes' widths. Of the heat in those grains, tunnelling aside, half is carried below 77 cm⁻¹ and nine tenths below 752, and the lowest three branches carry 37%. With tunnelling, the conductivity within such a grain is 0.83 W/(m K) along a, 0.87 along b and 0.82 along c. Tunnelling isn't calculated again for the mean values without four-phonon scattering and with one isotope of each element, but is held at 0.62 W/(m K).", "By the fitted force constants, the lowest optical mode at Γ is 46 cm⁻¹, moving the atoms mostly along b, with 57% of its kinetic energy on Ag, 24% on Mn and 16% on O (13% on O3); and the lowest mode of the waves that double the cell, at q = (0, 0, 1/2), is 34 cm⁻¹, moving the atoms mostly along b, with 48% of its kinetic energy on Ag, 34% on Mn and 13% on O. Under 40 cm⁻¹ the fit can be off by tens of cm⁻¹, and can hide a weak instability. A mode can be low because its atoms are heavy, so these shares needn't show which atom is held most loosely.", "At 600 K its phonons are strongly damped. Heat then also shifts their frequencies, which is left out, and can change the value by a third or more.", "A separate calculation of its harmonic spectrum, by frozen waves, found no imaginary mode at its own wavevectors."]}, "run_times": {"this_property": ["Drawing of randomly displaced supercells: 3 s on 4 vCPUs (AMD EPYC).", "r²SCAN+U single point, 25 runs (spin-polarised): from 37 s (168 atoms, 2 k-points) to 5.6 min (280 atoms, 4 k-points) on 16 vCPUs, summing to 51 min.", "r²SCAN+U single point (280 atoms, 1 k-point, spin-polarised): 5 s on one H100 GPU.", "r²SCAN+U single point, 4 runs (spin-polarised): from 2.8 min (168 atoms, 2 k-points) to 8.0 min (224 atoms, 1 k-point) on 4 vCPUs, summing to 19 min.", "PBEsol+U single point, 2 runs (56 atoms, spin-polarised): 2.2 min (16 k-points) and 4.8 min (60 k-points) on 4 vCPUs (Intel Xeon Platinum 8488C).", "PBEsol+U relaxation (56 atoms, 16 k-points, spin-polarised, 6 steps): 6 s on one H100 GPU.", "PBEsol+U single point with band energies (56 atoms, 60 k-points, bands at 41 k-points, spin-polarised): 7 s on one H100 GPU.", "PBEsol+U single point with band energies (56 atoms, 60 k-points, bands at 21 k-points, spin-polarised): 2.4 min on 16 vCPUs (Intel Xeon).", "PBEsol+U single point with band energies (56 atoms, 60 k-points, bands at 7 k-points, spin-polarised): 3.5 min on 4 vCPUs (Intel Xeon 6975P-C).", "PBEsol+U DFPT permittivity and Born charges with their ground state (56 atoms, 24 k-points, 96-point k-mesh for the field's response in a reduced basis, spin-polarised): 14 min on 32 vCPUs (AMD EPYC).", "phono3py and FourPhonon, phonon Boltzmann transport with three-phonon scattering and randomly sampled four-phonon processes, after a fit of force constants to given forces (28 atoms, 175 three-phonon q-points): 5.5 min on 16 vCPUs (AMD EPYC).", "Together these used 26 vCPU-hours and 17 s of an H100."]}}